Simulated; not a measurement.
{"formula": "Sc2FeC2", "space_group": "Pnma", "property": "a calculation that gave no result", "of": {"calculation": "magnetocrystalline anisotropy", "settings": {"functional": "r2SCAN", "self-consistent": false}}, "method": {"name": "magnetocrystalline anisotropy, for the crystal as relaxed in r²SCAN", "program": "dft"}, "notes": ["The remaining notes are on the crystal's structure and ground state.", "r²SCAN puts the magnetic metals Cr, Fe and Co too low in energy beside many of their compounds, so one that has been made can seem unstable, most of all where that element is among its competing phases.", "r²SCAN can give a metal moments that are too large, or that the real one lacks, and can choose the wrong order."], "caution": "The crystal's structure or ground state is in some doubt; see the notes after the results.", "structure": {"cell": {"a": 6.067, "b": 4.687, "c": 9.078}, "sites": [["Sc", "4c", 0.0332, 0.25, 0.2161], ["Sc", "4c", 0.1684, 0.25, 0.5601], ["Fe", "4c", 0.2203, 0.25, 0.8643], ["C", "4c", 0.3216, 0.25, 0.0543], ["C", "4c", 0.4515, 0.25, 0.7352]], "relaxed_in": "r²SCAN", "starting_structure": "a calculated one from the Alexandria database"}, "ground_state": {"method": "r²SCAN", "program": "dft", "energy_above_hull_meV_per_atom": 70, "magnetic_order": "ferrimagnetic"}, "notes_on_the_results": {"notes": ["The anisotropy is not settled, since the spins' response to spin–orbit coupling comes out unstable. An unstable response may be the method's fault, or the calculated collinear order may be no minimum.", "The remaining notes are on the crystal's structure and ground state.", "In its magnetic order, a distortion shifts atoms by up to 0.03 Å, which is averaged out in the structure that is given."]}, "run_times": {"this_calculation": ["r²SCAN single point with force-theorem magnetic anisotropy, stopped by an error, 3 runs (20 atoms, 144 k-points, spin-polarised): 5.2 to 7.1 min each on 16 vCPUs (Intel Xeon), summing to 18 min."]}}